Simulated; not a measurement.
{"formula": "K2(SH)I", "space_group": "P2_1/m", "property": "Bader charges", "method": {"name": "r²SCAN+rVV10, with Bader's analysis of the density", "program": "our DFT code", "known_error": "In our tests on over 100 crystals, our DFT code's and VASP's mean charges of an element differed by 0.01 e in the median, and by about 0.3 e at most, in perchlorates, where our DFT code's match a calculation with all the electrons."}, "notes": ["A Bader charge is not an oxidation state: in a salt it's usually smaller, and in an alloy it also counts how the atoms share the space.", "Our own script averages the atoms' charges, and gives any maximum of the density on a bond between two like atoms of a non-metal or metalloid to those atoms.", "The values leave out spin–orbit coupling.", "The remaining notes are on the crystal's structure and ground state.", "The gap in r²SCAN+rVV10 is typically 20 to 30% too narrow, by our tests."], "caution": "The crystal's structure or ground state is in some doubt; see the notes after the results.", "values": {"mean_charges_e": {"K": 0.82, "H": -0.11, "S": -0.73, "I": -0.81}, "mean_basin_volumes_Å3": {"K": 22.5, "H": 7.6, "S": 40.9, "I": 59.0}}, "structure": {"cell": {"a": 6.817, "b": 4.916, "c": 9.201, "beta": 98.22}, "sites": [["K", "2e", 0.2151, 0.25, 0.3529], ["K", "2e", 0.2635, 0.25, 0.9022], ["H", "2e", 0.6308, 0.25, 0.7569], ["S", "2e", 0.7682, 0.25, 0.8777], ["I", "2e", 0.7205, 0.25, 0.3706]], "relaxed_in": "r²SCAN+rVV10", "starting_structure": "a calculated one, made by putting other elements into a structure from the Materials Project or the Crystallography Open Database and relaxing it with the learned potential PET-OMat"}, "ground_state": {"method": "r²SCAN+rVV10", "program": "our DFT code", "energy_above_hull_meV_per_atom": 5, "magnetic_order": "none"}, "notes_on_the_results": {"notes": ["The remaining notes are on the crystal's structure and ground state.", "The crystal's relaxation moved far from the starting structure."]}, "run_times": {"this_property": ["Our DFT code, r²SCAN+rVV10 single point with Bader charges (10 atoms, 120 k-points): 29 s on 4 vCPUs (Intel Xeon)."]}}